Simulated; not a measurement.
{"formula": "Sr2Cu2TeSeF2", "space_group": "P4mm", "property": "electric field gradients and quadrupole couplings", "method": {"name": "r²SCAN", "program": "dft", "known_error": "In our tests on 74 crystals, 83 quadrupole couplings of various elements lay typically 10% from the measured ones, and within 25% four times in five, though small ones can be far off."}, "notes": ["The gradients are for atoms at rest. Vzz is the tensor's principal value of largest size. A coupling is the size of eQVzz/h, for the isotope's tabulated quadrupole moment Q (Stone, IAEA, INDC(NDS)-0833, 2021). A site's number counts its element's sites in the structure's order.", "Spin–orbit coupling is left out, which can move the gradients at and beside Te. In our tests it moved some heavy elements' by next to nothing, and Bi's in Bi₂Se₃ by over half.", "The remaining notes are on the crystal's structure and ground state.", "r²SCAN puts Cu's and Ag's filled d levels too high, so such a compound's gap is typically 0.6 to 1.1 eV too narrow, and can close.", "With spin–orbit coupling a gap in r²SCAN is usually too narrow, so it needn't be nearer the real one than the gap without."], "structure": {"cell": {"a": 4.143, "c": 9.048}, "sites": [["Sr", "1a", 0, 0, 0], ["Sr", "1b", 0.5, 0.5, 0.3057], ["Cu", "2c", 0.5, 0, 0.6789], ["Te", "1a", 0, 0, 0.4965], ["Se", "1b", 0.5, 0.5, 0.8386], ["F", "2c", 0.5, 0, 0.1547]], "relaxed_in": "r²SCAN", "starting_structure": "a calculated one from the Open Quantum Materials Database"}, "values": {"sites": {"Sr1": {"Vzz_1e21_V_per_m2": 1.71, "asymmetry": 0.0, "isotope": "87Sr", "quadrupole_coupling_size_MHz": 12.6, "highest_NQR_line_MHz": 2.1}, "Sr2": {"Vzz_1e21_V_per_m2": 1.91, "asymmetry": 0.0, "isotope": "87Sr", "quadrupole_coupling_size_MHz": 14.1, "highest_NQR_line_MHz": 2.35}, "Cu": {"Vzz_1e21_V_per_m2": 0.59, "asymmetry": 0.39, "Vzz_axis": "at right angles to c", "isotope": "63Cu", "quadrupole_coupling_size_MHz": 3.15, "highest_NQR_line_MHz": 1.61}, "Te": {"Vzz_1e21_V_per_m2": 7.82, "asymmetry": 0.0}, "Se": {"Vzz_1e21_V_per_m2": -3.36, "asymmetry": 0.0}, "F": {"Vzz_1e21_V_per_m2": 0.36, "asymmetry": 0.79}}}, "ground_state": {"method": "r²SCAN", "program": "dft", "energy_above_hull_meV_per_atom": 31, "magnetic_order": "none"}, "notes_on_the_results": {"notes": ["By Löwdin's projections, Cu's d orbitals hold 9.86 electrons, and dxy + dx²−y² − (dxz + dyz)/2 − dz² is 0.00, with z along the axis of Vzz. These counts move charge from anions to cations, so they compare only between sites with like neighbours, and to about 0.03 electron. A positive imbalance makes Vzz more positive, but uneven p orbitals, which aren't counted, often outweigh it."]}, "run_times": {"this_property": ["r²SCAN single point with electric field gradients (8 atoms, 256 k-points): 11 s on 4 vCPUs (AMD EPYC).", "r²SCAN single point (8 atoms, 256 k-points): 18 s on 4 vCPUs (AMD EPYC).", "Together these used 1.9 vCPU-minutes."]}}